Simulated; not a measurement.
{"formula": "Ag2TiV2S6", "space_group": "C2/m", "property": "relaxed structure and formation energy", "method": {"name": "r²SCAN", "program": "dft", "known_error": "On compounds other than oxides and halides in our tests, it missed measured formation enthalpies by 0.06 eV per atom and volumes by 1.6% on average. Its competing phases and elements may have used one too. Put on one zero, their energies agreed within 0.13 meV per atom in nine of ten, but about one magnetic run in fifty ended in another state."}, "notes": ["A learned potential took the relaxation's first steps, and DFT finished it. No distortion of lower symmetry was looked for, except any that an order of spins or orbitals brings, so the crystal may be unstable against one.", "The hull is built from a list of measured and predicted phases of these elements, in the same method. Most of those were relaxed by a learned potential and then loosely by DFT, which in a few left the potential's cell as it was.", "In our tests the cohesive energies of 22 transition metals missed by 0.4 eV per atom on average, and a compound carries its elements' errors in proportion.", "A label such as S1 counts that element's sites, in the structure's order.", "Our list of phases has no other structure of this formula, so none was compared.", "Its gap is called direct or indirect in the zone of the magnetic cell, which is twice as large as the crystal's primitive cell and folds its bands.", "r²SCAN can choose the wrong magnetic order, or give one to a crystal that really has none."], "caution": "Some of these results are doubtful; see the notes after them.", "structure": {"cell": {"a": 5.962, "b": 10.366, "c": 7.659, "beta": 105.99}, "sites": [["Ag", "4g", 0, 0.1748, 0], ["Ti", "2c", 0, 0, 0.5], ["V", "4h", 0, 0.3536, 0.5], ["S", "4i", 0.403, 0, 0.6985], ["S", "8j", 0.0985, 0.1714, 0.3198]], "relaxed_in": "r²SCAN", "before_relaxation": {"source": "a calculated one from the Alexandria database", "space_group": "C2/m", "cell": {"a": 5.877, "b": 10.263, "c": 7.738, "beta": 105.65}, "sites": [["Ag", "4g", 0, 0.1788, 0], ["Ti", "2c", 0, 0, 0.5], ["V", "4h", 0, 0.355, 0.5], ["S", "4i", 0.4053, 0, 0.7002], ["S", "8j", 0.1023, 0.1735, 0.3198]]}}, "values": {"formation_energy_eV_per_atom": -0.985, "energy_above_hull_meV_per_atom": 20, "cohesive_energy_eV_per_atom": 4.39, "band_gap_eV": 0.12, "gap_is_direct": false, "least_direct_gap_eV": 0.18, "density_g_per_cm3": 4.07, "volume_Å3_per_atom": 20.68, "magnetic_order": "antiferromagnetic", "kind_of_order_is_decided_in_this_method": false, "net_moment_μB_per_formula_unit": 0.0, "dimensions_of_bonding": 3, "is_polar": false, "nearest_neighbours_Å": {"V–S": 2.33, "Ag–S": 2.36, "Ti–S": 2.42}, "neighbours": {"Ag": "2 S at 2.36 Å (178° apart)", "Ti": "6 S (4 at 2.42 and 2 at 2.46 Å) [TiS₆ octahedron, angles 85 to 95°]", "V": "6 S (2 at 2.33, 2 at 2.43 and 2 at 2.50 Å) and 1 V at 3.04 Å [VS₆ octahedron, angles 82 to 99°]", "S1": "2 V at 2.33 Å and 1 Ti at 2.46 Å", "S2": "1 Ag at 2.36 Å, 1 Ti at 2.42 Å and 2 V at 2.43 and 2.50 Å"}, "shortest_distances_of_other_pairs_Å": {"Ti–V": 3.35, "Ag–Ag": 3.36}, "lowest_mixture_of_other_formulas": [{"formula": "V5S8", "space_group": "C2/m", "share_of_atoms": 0.369, "formation_energy_eV_per_atom": -1.2, "structure_is_from": "the Materials Project"}, {"formula": "AgTi6S12", "space_group": "C2/m", "share_of_atoms": 0.288, "formation_energy_eV_per_atom": -1.423, "structure_is_from": "the Materials Project"}, {"formula": "Ag2S", "space_group": "Cmcm", "share_of_atoms": 0.25, "formation_energy_eV_per_atom": -0.125, "structure_is_from": "the Materials Project"}, {"formula": "V3S4", "space_group": "C2/m", "share_of_atoms": 0.093, "formation_energy_eV_per_atom": -1.304, "structure_is_from": "the Materials Project"}], "energy_above_that_mixture_meV_per_atom": 20}, "notes_on_the_results": {"notes": ["Through its 6 S, Ti shares edges with 6 V. Through its 6 S, V shares edges with 3 Ti and 3 V. That count leaves out Ag.", "The formation energy is relative to fcc Ag, ω-Ti (lower in r²SCAN than its usual form), bcc V and orthorhombic S₈.", "The magnetic order is undecided, since the lowest states are too close to rank with confidence.", "Calculated moments can open a gap as narrow as this crystal's in one that is really a metal, as r²SCAN's do in TaSe₂, though a real gap may also be wider."]}, "run_times": {"relaxation_and_ground_state": ["The learned potential PET-OMat, first guess at the structure, which DFT may not use (11 atoms): 10 s on 4 vCPUs (AMD EPYC).", "r²SCAN single point (11 atoms, 45 k-points, spin-polarised): 15 s on 4 vCPUs (AMD EPYC).", "r²SCAN single point, 23 runs: from 8 s (11 atoms, 245 k-points, light settings) to 62 s (22 atoms, 120 k-points, spin-polarised, light settings) on 16 vCPUs (AMD EPYC), summing to 10 min.", "r²SCAN relaxation, 3 runs (spin-polarised): from 34 s (11 atoms, 180 k-points, 10 steps) to 83 s (22 atoms, 80 k-points, 9 steps) on 16 vCPUs (AMD EPYC), summing to 2.9 min.", "r²SCAN single point with band energies, 3 runs (22 atoms, 225 k-points, spin-polarised): from 42 s (bands at 15 k-points) to 79 s (bands at 106 k-points) on 16 vCPUs (AMD EPYC), summing to 2.9 min.", "Together these used 4.3 vCPU-hours."]}}